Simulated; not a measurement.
{"formula": "RbC2O2", "space_group": "C2/m", "property": "dielectric response", "method": {"name": "r²SCAN perturbation theory, at 0 K", "program": "dft", "known_error": "In our tests against measurements, in r²SCAN, electronic permittivities of main-group and closed-shell compounds were typically 4% too high (65 crystals), and static ones under 20 were 4% off (85, mostly measured at room temperature)."}, "notes": ["The indices and the reflectance, at normal incidence, hold well below the gap and above the vibrations, and the polarisability is by Clausius and Mossotti's relation. A single permittivity is a mean over directions, and the single index and the reflectance follow from the mean electronic permittivity. The principal indices are listed lowest first, and the birefringence is their spread.", "Tensors have x along a and y in the plane of a and b, and a Born tensor is that of the atom at its site's listed position, with a row for each direction of the field.", "The listed frequencies are harmonic, at Γ and transverse, with each degenerate set given once. Stability away from Γ wasn't calculated.", "The remaining notes are on the crystal's structure and ground state.", "The gap in r²SCAN is typically 20 to 30% too narrow, by our tests."], "structure": {"cell": {"a": 10.587, "b": 6.816, "c": 4.544, "beta": 92.59}, "sites": [["Rb", "4i", 0.1541, 0, 0.2942], ["C", "8j", 0.0508, 0.3918, 0.894], ["O", "8j", 0.1114, 0.26, 0.7706]], "relaxed_in": "r²SCAN", "starting_structure": "a calculated one from the Materials Project"}, "values": {"static_permittivity": 5.49, "electronic_permittivity": 2.6, "ionic_permittivity": 2.9, "refractive_index": 1.61, "principal_refractive_indices": [1.409, 1.699, 1.708], "birefringence": 0.299, "reflectance_below_the_gap": 0.055, "electronic_polarisability_Å3_per_formula_unit": 6.79, "static_permittivity_tensor": [[5.79, 0, -0.6], [0, 6.14, 0], [-0.6, 0, 4.55]], "electronic_permittivity_tensor": [[2.5, 0, -0.45], [0, 2.92, 0], [-0.45, 0, 2.37]], "born_charges_e": [{"site": "Rb", "mean": 1.32, "tensor": [[1.26, 0, -0.08], [0, 1.45, 0], [-0.08, 0, 1.26]]}, {"site": "C", "mean": 0.84, "tensor": [[0.72, -1.53, -0.57], [-1.5, 1.22, 1.27], [-0.55, 1.31, 0.57]]}, {"site": "O", "mean": -1.5, "tensor": [[-1.35, 0.89, 0.61], [0.9, -1.95, -0.75], [0.59, -0.8, -1.2]]}], "infrared_active_frequencies_cm-1": [95, 122, 122, 172, 231, 322, 336, 803, 1092, 1096, 1516, 1528], "permittivity_that_each_adds": [0.86, 0.64, 0.92, 0.0, 0.16, 0.03, 0.03, 0.0, 0.01, 0.0, 0.13, 0.12], "other_optical_frequencies_cm-1": [74, 84, 84, 101, 116, 148, 273, 644, 658, 661, 717, 857, 1080, 1622, 1796], "highest_polar_longitudinal_frequency_cm-1": 1624}, "ground_state": {"method": "r²SCAN", "program": "dft", "energy_above_hull_meV_per_atom": 247, "magnetic_order": "none"}, "notes_on_the_results": {"notes": ["Of the 2.90 that the ions add to the mean permittivity, 0.92 comes from the vibration at 122 cm⁻¹ (kinetic energy 40% Rb, 35% O and 25% C), 0.86 from that at 95 cm⁻¹ (39% Rb, 32% C and 29% O) and 0.64 from that at 122 cm⁻¹ (39% Rb, 31% O and 29% C). The polar vibrations' mean frequency, weighted by what each adds and taken over inverse squares, is 119 cm⁻¹.", "The lowest optical vibration's kinetic energy is 94% Rb, and the highest one's 75% C and 25% O.", "The structure's symmetry forbids piezoelectricity."]}, "run_times": {"this_property": ["r²SCAN DFPT Γ-point phonons, permittivity and Born charges with their ground state (10 atoms, 60 k-points, further k-points of its own for the field's response): 20 s on 16 vCPUs (Intel Xeon)."]}}